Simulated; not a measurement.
{"formula": "CaRu2GeP", "space_group": "I4mm", "property": "relaxed structure and formation energy", "method": {"name": "r²SCAN", "program": "dft", "known_error": "On compounds other than oxides and halides in our tests, it missed measured formation enthalpies by 0.06 eV per atom and volumes by 1.6% on average. Its competing phases and elements may have used one too. Put on one zero, their energies agreed within 0.13 meV per atom in nine of ten, but about one magnetic run in fifty ended in another state."}, "notes": ["A learned potential took the relaxation's first steps, and DFT finished it. No distortion of lower symmetry was looked for, except any that an order of spins or orbitals brings, so the crystal may be unstable against one.", "The hull is built from a list of measured and predicted phases of these elements, in the same method. Most of those were relaxed by a learned potential and then loosely by DFT, which in a few left the potential's cell as it was.", "In our tests the cohesive energies of 22 transition metals missed by 0.4 eV per atom on average, and a compound carries its elements' errors in proportion.", "The states at the Fermi level are averaged over about 0.1 eV.", "Our list of phases has no other structure of this formula, so none was compared."], "structure": {"cell": {"a": 4.141, "c": 9.885}, "sites": [["Ca", "2a", 0, 0, 0], ["Ru", "4b", 0, 0.5, 0.2431], ["Ge", "2a", 0, 0, 0.3731], ["P", "2a", 0, 0, 0.6397]], "relaxed_in": "r²SCAN", "before_relaxation": {"source": "a calculated one from the Open Quantum Materials Database", "space_group": "I4mm", "cell": {"a": 4.172, "c": 9.906}, "sites": [["Ca", "2a", 0, 0, 0], ["Ru", "4b", 0, 0.5, 0.243], ["Ge", "2a", 0, 0, 0.3749], ["P", "2a", 0, 0, 0.6385]]}}, "values": {"formation_energy_eV_per_atom": -0.826, "energy_above_hull_meV_per_atom": 0, "cohesive_energy_eV_per_atom": 5.21, "band_gap_eV": 0.0, "states_at_fermi_level_per_eV_per_atom": 0.51, "unenhanced_sommerfeld_coefficient_mJ_per_K2_per_mol_of_atoms": 1.2, "density_g_per_cm3": 6.78, "volume_Å3_per_atom": 16.95, "magnetic_order": "none", "dimensions_of_bonding": 3, "is_polar": true, "nearest_neighbours_Å": {"Ru–P": 2.31, "Ru–Ge": 2.44, "Ca–Ru": 3.17}, "neighbours": {"Ca": "8 Ru (4 at 3.17 and 4 at 3.28 Å), 4 Ge at 3.19 Å and 4 P at 3.24 Å [1 more P at 3.56 Å]", "Ru": "2 P at 2.31 Å, 2 Ge at 2.44 Å, 4 Ru at 2.93 Å and 4 Ca (2 at 3.17 and 2 at 3.28 Å)", "Ge": "4 Ru at 2.44 Å, 1 P at 2.64 Å and 4 Ca at 3.19 Å [1 more Ca at 3.69 Å]", "P": "4 Ru at 2.31 Å, 1 Ge at 2.64 Å and 4 Ca at 3.24 Å"}, "lowest_mixture_of_other_formulas": [{"formula": "CaRu2Ge2", "space_group": "I4/mmm", "share_of_atoms": 0.5, "formation_energy_eV_per_atom": -0.56, "structure_is_from": "the Materials Project"}, {"formula": "CaRu2P2", "space_group": "I4/mmm", "share_of_atoms": 0.5, "formation_energy_eV_per_atom": -1.028, "structure_is_from": "the Materials Project"}], "energy_above_that_mixture_meV_per_atom": -32}, "notes_on_the_results": {"notes": ["Through its 4 P, Ca shares edges with 4 Ca, and corners with 4 Ca (Ca–P–Ca 130°). That count leaves out Ru and Ge.", "The formation energy is relative to fcc Ca, hcp Ru, diamond Ge and black P (measured enthalpies usually start from red P or else from white P, which lies higher).", "The relaxed crystal is itself among the listed phases, one from OQMD.", "No lower state came from starting with parallel or opposed spins."]}, "run_times": {"relaxation_and_ground_state": ["The learned potential PET-MAD, first guess at the structure, which DFT may not use (5 atoms): 11 s on 4 vCPUs (AMD EPYC).", "r²SCAN single point, 13 runs: from 8 s (5 atoms, 400 k-points, light settings) to 25 s (10 atoms, 216 k-points, spin-polarised, light settings) on 4 vCPUs (AMD EPYC), summing to 2.9 min.", "r²SCAN relaxation (5 atoms, 512 k-points, 4 steps): 15 s on 4 vCPUs (AMD EPYC).", "r²SCAN single point with band energies (5 atoms, 512 k-points, bands at 284 k-points): 29 s on 4 vCPUs (AMD EPYC).", "Together these used 15 vCPU-minutes."]}}